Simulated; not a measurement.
{"formula": "Rb2SnGe3O9", "space_group": "P6_3/m", "property": "relaxed structure and formation energy", "method": {"name": "r²SCAN", "program": "dft", "known_error": "On oxides and halides in our tests, it missed measured formation enthalpies by 0.07 eV per atom and volumes by 1% on average. Its competing phases and elements may have used any of our builds. Put on one zero, their energies agreed within 0.13 meV per atom in nine of ten, but about one magnetic run in fifty ended in another state."}, "notes": ["A learned potential took the relaxation's first steps, and DFT finished it. No distortion of lower symmetry was looked for, except any that an order of spins or orbitals brings, so the crystal may be unstable against one.", "The values with spin–orbit coupling rest on a further run, with no atom moved. All the others leave it out.", "The hull is built from a list of measured and predicted phases of these elements, in the same method. Most of those were relaxed by a learned potential and then loosely by DFT, which in a few left the potential's cell as it was.", "A label such as O1 counts that element's sites, in the structure's order.", "The formation energy is relative to bcc Rb, grey Sn, diamond Ge and O₂ molecules.", "The gap in r²SCAN is typically 20 to 30% too narrow, by our tests."], "values": {"formation_energy_eV_per_atom": -1.933, "energy_above_hull_meV_per_atom": 0, "cohesive_energy_eV_per_atom": 4.73, "band_gap_eV": 3.61, "gap_is_direct": false, "least_direct_gap_eV": 3.81, "density_g_per_cm3": 4.66, "volume_Å3_per_atom": 15.47, "magnetic_order": "none", "formation_energy_with_spin_orbit_eV_per_atom": -1.931, "band_gap_with_spin_orbit_eV": 3.61, "least_direct_gap_with_spin_orbit_eV": 3.8, "dimensions_of_bonding": 3, "is_polar": false, "nearest_neighbours_Å": {"Ge–O": 1.72, "Sn–O": 2.05, "Rb–O": 2.9}, "neighbours": {"Rb": "12 O at 2.90 to 3.62 Å", "Sn": "6 O at 2.05 Å [SnO₆ octahedron]", "Ge": "4 O (2 at 1.72, 1 at 1.77 and 1 at 1.79 Å) [GeO₄ tetrahedron, angles 101 to 119°]", "O1": "2 Ge at 1.77 and 1.79 Å (131° apart) and 4 Rb (2 at 3.24 and 2 at 3.62 Å)", "O2": "1 Ge at 1.72 Å, 1 Sn at 2.05 Å (Ge–O–Sn 137°) and 2 Rb at 2.90 and 3.23 Å"}, "shortest_distances_of_other_pairs_Å": {"Ge–Ge": 3.24, "Sn–Ge": 3.51, "Rb–Ge": 3.72}, "lowest_mixture_of_other_formulas": [{"formula": "Rb2Ge4O9", "space_group": "P-3c1", "share_of_atoms": 0.5, "formation_energy_eV_per_atom": -1.915, "structure_is_from": "the Materials Project"}, {"formula": "Rb2Ge2O5", "space_group": "C2/c", "share_of_atoms": 0.3, "formation_energy_eV_per_atom": -1.907, "structure_is_from": "OQMD"}, {"formula": "SnO2", "space_group": "P4_2/mnm", "share_of_atoms": 0.2, "formation_energy_eV_per_atom": -1.869, "structure_is_from": "the Materials Project"}], "energy_above_that_mixture_meV_per_atom": -30}, "measured": ["Measured on Rb2SnGe3O9 (P-3c1): volume 14.87 Å³/atom (diffraction)."], "structure": {"cell": {"a": 7.15, "c": 10.483}, "sites": [["Rb", "4f", "1/3", "2/3", 0.0568], ["Sn", "2b", 0, 0, 0], ["Ge", "6h", 0.3719, 0.1291, 0.25], ["O", "6h", 0.4828, 0.4121, 0.25], ["O", "12i", 0.013, 0.7684, 0.6083]], "relaxed_in": "r²SCAN", "before_relaxation": {"source": "a guess, made by putting other elements into another crystal's structure, and relaxing or resizing it with learned potentials", "space_group": "P6_3/m", "cell": {"a": 7.166, "c": 10.451}, "sites": [["Rb", "4f", "1/3", "2/3", 0.0596], ["Sn", "2b", 0, 0, 0], ["Ge", "6h", 0.3724, 0.1298, 0.25], ["O", "6h", 0.4833, 0.4121, 0.25], ["O", "12i", 0.0123, 0.7678, 0.6083]]}}, "notes_on_the_results": {"notes": ["Through its 6 O, Sn shares corners with 6 Ge. Through its 4 O, Ge shares corners with 2 Sn and 2 Ge (Ge–O–Ge 131°). That count leaves out Rb.", "Learned potentials relaxed some other structures of this formula and put them higher, and DFT didn't calculate them. The nearest is in space group P-3c1, and is estimated to lie about 75 meV per atom higher.", "The relaxed crystal is itself among the listed phases, one built by analogy with a form of Cs₂SnGe₃O₉.", "No moments survive from a start with parallel spins.", "The band gap is indirect, from M to Γ. The least direct gap lies at Γ."]}, "run_times": {"relaxation_and_ground_state": ["The learned potential PET-MAD, first guess at the structure, which DFT may not use (30 atoms): 11 s on 4 vCPUs (AMD EPYC).", "r²SCAN single point, 2 runs (30 atoms): 11 s (48 k-points, spin-polarised) and 12 s (108 k-points) on 16 vCPUs (Intel Xeon).", "r²SCAN single point (30 atoms, 18 k-points): 8 s on 4 vCPUs (Intel Xeon).", "r²SCAN relaxation (30 atoms, 48 k-points, 6 steps): 13 s on 16 vCPUs (Intel Xeon).", "r²SCAN single point with band energies, 2 runs (30 atoms, 48 k-points): 10 s (bands at 25 k-points) and 13 s (bands at 10 k-points) on 16 vCPUs (Intel Xeon).", "r²SCAN+SOC single point with band energies (30 atoms, 18 k-points, bands at 8 k-points): 26 s on 16 vCPUs (Intel Xeon).", "Together these used 24 vCPU-minutes."]}}